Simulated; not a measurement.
{"property": "energy of a planar fault", "host": "ZnSe", "host_structure": "zinc-blende", "fault": "coherent twin boundary on (1 1 1)", "condition": "10×10²⁰ free electrons per cm³", "series": ["The coherent twin boundary on (1 1 1) in zinc-blende ZnSe, by free carriers"], "definition": "The energy is the excess over the perfect crystal, for each unit of the fault's area. The twin is a rotated one, which keeps the crystal's polarity. The carriers have a uniform background of opposite charge in place of dopants, in the neutral crystal's lattice. The smearing weakens their binding, and a deep level can draw only on the carriers of this short cell.", "method": "r²SCAN, with plane waves and PAW, in a periodic cell of 44 atoms with no vacuum, and two boundaries in its 72 Å. The stacking defines the structure, so none was searched for. The atoms and the cell relaxed along the normal, keeping the threefold symmetry. The plane waves faded out smoothly about a cutoff of 450 eV, with Gaussian smearing of 0.1 eV, and energies are taken to zero width. It was relaxed on 13×13×1 k-points, and its energy is on 25×25×2. The DFT code's search for lower electronic states ran on each final structure, and included magnetic ones. HSE06, PBEsol and LDA repeated it as single points on r²SCAN's structures, at 300, 300 and 300 eV. The structures were scaled by 0.994 for PBEsol and 0.983 for LDA, which brings the pure host to that functional's own volume. HSE06 took the coarser mesh, and its energies add r²SCAN's change from that to the finer one. There is no spin–orbit coupling, and no vibration or temperature. Neighbours are listed out to 2.99 Å, or to 1.22 times the nearest one's distance if that is more.", "known_errors": "Against measured intrinsic, I2 and single Shockley faults in 20 semiconductors, the median error was 10% (6 mJ/m²) in r²SCAN, 11% in HSE06, 18% in PBEsol and 29% in LDA. r²SCAN missed by a factor of 1.7 to 4.6 in ZnO, where it was low, and in GaN, InN, BeO, ZnS and ZnSe, where it was high. Other stackings' energies weren't checked. Cells half as long again moved 14 faults' energies by 1.2 mJ/m² (0.5%) on average, and at most by 9 (2.5%). The effect of strain or of carriers hasn't been checked against measurements.", "fault_energy_mJ_per_m2": {"r2SCAN": 13.8, "HSE06": 10.6, "PBEsol": 14.1, "LDA": 15.1}, "agreement": "The methods agree on the sign. They span 4.5, or 34% of their mean size.", "at_the_fault_r2SCAN": {"energy_for_each_cell_of_the_plane_meV": 12.0, "area_of_that_cell_ang2": 13.9, "on_the_coarser_mesh_mJ_per_m2": 13.6, "expansion_along_the_normal_ang": 0.008, "layers_by_cubic_or_hexagonal_stacking": "ccccchcccccccccchccccc", "nearest_inequivalent_atoms": [{"element": "Se", "height_ang": -5.32, "stacking": "cubic", "neighbours_ang": "4 Zn at 2.453", "bader_charge_e": -0.85}, {"element": "Zn", "height_ang": -4.51, "stacking": "cubic", "neighbours_ang": "4 Se at 2.453", "bader_charge_e": 0.81}, {"element": "Se", "height_ang": -2.05, "stacking": "cubic", "neighbours_ang": "4 Zn at 2.455", "bader_charge_e": -0.86}, {"element": "Zn", "height_ang": -1.23, "stacking": "hexagonal", "neighbours_ang": "3 Se at 2.455, 1 Se at 2.460", "bader_charge_e": 0.81}, {"element": "Se", "height_ang": 1.23, "stacking": "hexagonal", "neighbours_ang": "3 Zn at 2.454, 1 Zn at 2.460", "bader_charge_e": -0.86}, {"element": "Zn", "height_ang": 2.05, "stacking": "cubic", "neighbours_ang": "4 Se at 2.453", "bader_charge_e": 0.81}, {"element": "Se", "height_ang": 4.5, "stacking": "cubic", "neighbours_ang": "4 Zn at 2.453", "bader_charge_e": -0.85}, {"element": "Zn", "height_ang": 5.32, "stacking": "cubic", "neighbours_ang": "4 Se at 2.454", "bader_charge_e": 0.81}]}, "perfect_crystal_r2SCAN": {"space_group": "F-43m (216)", "unstrained_cell_to_which_the_indices_refer": {"a_ang": 5.667, "b_ang": 5.667, "c_ang": 5.667, "alpha": 90.0, "beta": 90.0, "gamma": 90.0}, "bulk_modulus_at_fixed_shape_and_sites_GPa": 65, "unstrained_gap_eV": 1.88, "atoms": [{"element": "Se", "neighbours_ang": "4 Zn at 2.454", "bader_charge_e": -0.85}, {"element": "Zn", "neighbours_ang": "4 Se at 2.454", "bader_charge_e": 0.81}]}, "structure_r2SCAN": {"space_group": "P6_3mc (186)", "cell_ang": [[4.007, 0.0, 0.0], [2.003, 3.47, 0.0], [0.0, 0.0, 71.993]], "atoms_ang": ["Zn 0.000 0.000 -0.009", "Se 0.000 0.000 2.445", "Zn 4.007 2.313 3.263", "Se 4.007 2.313 5.717", "Zn 2.003 1.157 6.534", "Se 2.003 1.157 8.989", "Zn 0.000 0.000 9.806", "Se 0.000 0.000 12.260", "Zn 4.007 2.313 13.076", "Se 4.007 2.313 15.530", "Zn 2.003 1.157 16.352", "Se 2.003 1.157 18.813", "Zn 4.007 2.313 19.632", "Se 4.007 2.313 22.084", "Zn 0.000 0.000 22.902", "Se 0.000 0.000 25.355", "Zn 2.003 1.157 26.173", "Se 2.003 1.157 28.626", "Zn 4.007 2.313 29.444", "Se 4.007 2.313 31.898", "Zn 0.000 0.000 32.716", "Se 0.000 0.000 35.170", "Zn 2.003 1.157 35.988", "Se 2.003 1.157 38.442", "Zn 4.007 2.313 39.259", "Se 4.007 2.313 41.714", "Zn 0.000 0.000 42.531", "Se 0.000 0.000 44.985", "Zn 2.003 1.157 45.802", "Se 2.003 1.157 48.257", "Zn 4.007 2.313 49.072", "Se 4.007 2.313 51.527", "Zn 0.000 0.000 52.349", "Se 0.000 0.000 54.809", "Zn 4.007 2.313 55.629", "Se 4.007 2.313 58.080", "Zn 2.003 1.157 58.898", "Se 2.003 1.157 61.351", "Zn 0.000 0.000 62.169", "Se 0.000 0.000 64.623", "Zn 4.007 2.313 65.441", "Se 4.007 2.313 67.894", "Zn 2.003 1.157 68.712", "Se 2.003 1.157 71.166"]}, "notes_on_the_results": {"doubts": ["In HSE06 the DFT code warned of excitonic_instability. That is a numerical caution on a cell with little or no gap, and not a finding."]}, "run_times": ["r²SCAN relaxation of the perfect crystal, in the DFT code (2 atoms): 9 s on 8 vCPUs (AMD EPYC).", "r²SCAN relaxation of a fault, with single points of it and of the perfect crystal, in the DFT code, in which at least one calculation stopped for want of memory (44 atoms): 3,228 s on 16 vCPUs (Intel Xeon).", "HSE06 single points on r²SCAN's structures, in the DFT code (44 atoms): 2,037 s on 32 vCPUs (Intel Xeon).", "PBEsol search for the perfect crystal's volume, in the DFT code (2 atoms): 4 s on 8 vCPUs (AMD EPYC).", "PBEsol single points on r²SCAN's structures, in the DFT code (44 atoms): 393 s on 32 vCPUs (AMD EPYC 9755).", "LDA search for the perfect crystal's volume, in the DFT code (2 atoms): 4 s on 8 vCPUs (AMD EPYC).", "LDA single points on r²SCAN's structures, in the DFT code (44 atoms): 729 s on 16 vCPUs (Intel Xeon 6975P-C)."]}